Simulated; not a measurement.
{"formula": "ZrCoBi", "space_group": "F-43m", "property": "point defect", "of": {"defect": "Sn on Bi's site"}, "method": {"name": "HSE06 supercell at one k-point, with the atoms held where r²SCAN left them after a search in PBEsol, and corrected for its size", "program": "VASP 6.6.1, with our DFT code for the band gap and the permittivities, our DFT code for the step to the valence-band top, and pydefect 0.10.1 for the correction", "known_error": "Only two deep acceptors' levels were checked, which were 0.06 and 0.13 eV deeper than measured. Any check of this hybrid's levels against measurement, here or in the notes, used r²SCAN's step from the supercell's highest filled level to the valence-band top. None was repeated with the hybrid's own step, which is used here. That step is calculated in our DFT code, and is taken to be the same in VASP."}, "notes": ["Charges from +1 to −1 were calculated, in a supercell of 48 atoms whose images lie 10.7 Å apart. There, at one mean-value k-point, away from Γ, VASP relaxed six defect structures with PBEsol, and then, with r²SCAN, the best at each charge that the defect held. A relaxation stops, often at its first step in the second functional, once it is predicted to gain under 4 meV more in the first or 8 meV in the second, and that gain is counted. One that runs out of steps may have up to 50 meV left. The size correction (after Kumagai and Oba) uses a static permittivity of 28.", "Only the nearest neighbours are listed, so longer bonds may be left out.", "HSE06 may make the gap of a non-magnetic compound of Co far too wide, as it does pyrite's by over 1 eV, so levels may lie nearer one edge or both than is given."], "caution": "Some of these results are doubtful; see the notes after them.", "values": {"host_band_gap_eV": 1.31, "stable_charges": [0, -1], "transition_levels": [{"charges": "0/-1", "above_valence_band_eV": 0.48, "below_conduction_band_eV": 0.83}]}, "structure": {"cell": {"a": 6.184}, "sites": [["Zr", "4a", 0, 0, 0], ["Co", "4c", 0.25, 0.25, 0.25], ["Bi", "4b", 0.5, 0.5, 0.5]], "relaxed_in": "r²SCAN", "starting_structure": "a calculated one from the Materials Project"}, "ground_state": {"method": "r²SCAN", "program": "our DFT code", "energy_above_hull_meV_per_atom": 0, "magnetic_order": "none"}, "notes_on_the_results": {"notes": ["VASP then ran HSE06 on two of the defect's structures and on the perfect cell, with the atoms held. Those are the states that were stable in r²SCAN or might become so, and the hybrid hasn't tested any other charge. The valence-band top is the perfect cell's highest level, moved by HSE06's own step from its k-point to the true top, and the gap of 1.3 eV is HSE06's by our DFT code. These values leave out spin–orbit coupling, which narrows the ground state's gap by 0.03 eV. The step from the perfect cell's highest filled level to the valence-band top is 0.35 eV, by two HSE06 runs in our DFT code on r²SCAN's structures: the perfect supercell at its one k-point, and the crystal's own cell on a k-mesh. Having only one k-point shifts that level, usually downwards through the exact exchange, and counting the step from it cancels that error.", "As the Fermi level rises through the gap, the defect's charge goes from 0 to −1. (0/−1) lies 0.48 eV above the valence-band top and 0.83 eV below the conduction-band bottom. No positive state was found to be stable in the gap.", "Counting from the valence-band top, the study from r²SCAN's energies, in the same gap, has (0/−1) shallow, about 0.016 eV from the valence-band top by a hydrogen-like model.", "At a charge of −1, it has 4 Co at 2.66 Å and 6 Zr at 3.05 Å, where Bi had 4 Co at 2.68 Å and 6 Zr at 3.09 Å. At a charge of 0, with one unpaired electron and 55% of the atoms' spin on one Co, it has 4 Co at 2.66 Å and 6 Zr at 3.05 Å, where Bi had 4 Co at 2.68 Å and 6 Zr at 3.09 Å.", "At a charge of 0, HSE06 leaves a force of 0.8 eV/Å, net of any in the perfect cell, on an atom, so that state might gain up to some tenths of an eV by relaxing.", "The remaining notes are on the crystal's structure and ground state.", "Spin–orbit coupling narrows the gap in r²SCAN little, if at all. In our tests on such compounds of Pb, Bi or Po, that gap was typically 20 to 30% narrower than HSE06's, which may itself be too wide."]}, "run_times": {"this_property": ["Our DFT code, r²SCAN single point (3 atoms, 6×6×6 k-mesh): 4 s on 4 vCPUs (AMD EPYC).", "Our DFT code, HSE06 single point with band energies (3 atoms, 6×6×6 k-mesh, bands at 2 k-points): 18 s on 16 vCPUs (AMD EPYC).", "Our DFT code, r²SCAN single point with band energies (3 atoms, 7×7×7 k-mesh, bands at 4 k-points): 5 s on 4 vCPUs (AMD EPYC).", "Our DFT code, r²SCAN DFPT Γ-point phonons, permittivity and Born charges with their ground state (3 atoms, 6×6×6 k-mesh, further k-points of its own for the field's response): 10 s on 4 vCPUs (AMD EPYC).", "pydefect, finite-size charge corrections, 6 runs: 2 to 3 s each on 4 vCPUs, summing to 13 s.", "Our DFT code, HSE06 single point of the perfect supercell for the step to the valence-band top (48 atoms, 1 k-point): 42 s on 16 vCPUs (Intel Xeon).", "Our DFT code, HSE06 single point with band edges for the step to the valence-band top (3 atoms, 392 k-points): 22 s on 16 vCPUs (Intel Xeon).", "Its runs, timed or not, include those on the perfect crystal, and the semilocal search for the defect's structures."]}}